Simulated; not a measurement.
{"formula": "ZrCu3Zn2", "space_group": "P6_3/mmc", "property": "electric field gradients and quadrupole couplings", "method": {"name": "r²SCAN", "program": "dft", "known_error": "In our tests on 74 crystals, 83 quadrupole couplings of various elements lay typically 10% from the measured ones, and within 25% four times in five, though small ones can be far off."}, "notes": ["The gradients are for atoms at rest. Vzz is the tensor's principal value of largest size. A coupling is the size of eQVzz/h, for the isotope's tabulated quadrupole moment Q (Stone, IAEA, INDC(NDS)-0833, 2021). A site's number counts its element's sites in the structure's order."], "caution": "Some of these results are doubtful; see the notes after them.", "values": {"sites": {"Zr": {"Vzz_1e21_V_per_m2": -4.27, "asymmetry": 0.0, "isotope": "91Zr", "quadrupole_coupling_size_MHz": 18.2, "highest_NQR_line_MHz": 5.45}, "Cu1": {"Vzz_1e21_V_per_m2": -0.22, "asymmetry": 0.0, "Vzz_axis": "along c", "isotope": "63Cu", "quadrupole_coupling_size_MHz": 1.18, "highest_NQR_line_MHz": 0.588}, "Cu2": {"Vzz_1e21_V_per_m2": -1.79, "asymmetry": 0.0, "Vzz_axis": "along c (along its bonds to Cu and Zn)", "isotope": "63Cu", "quadrupole_coupling_size_MHz": 9.51, "highest_NQR_line_MHz": 4.76}, "Zn": {"Vzz_1e21_V_per_m2": 2.9, "asymmetry": 0.0, "isotope": "67Zn", "quadrupole_coupling_size_MHz": 8.57, "highest_NQR_line_MHz": 2.57}}}, "structure": {"cell": {"a": 4.134, "c": 11.541}, "sites": [["Zr", "2b", 0, 0, 0.25], ["Cu", "2a", 0, 0, 0], ["Cu", "4f", "1/3", "2/3", 0.137], ["Zn", "4f", "1/3", "2/3", 0.5802]], "relaxed_in": "r²SCAN", "starting_structure": "a calculated one from the Alexandria database"}, "ground_state": {"method": "r²SCAN", "program": "dft", "energy_above_hull_meV_per_atom": 38, "magnetic_order": "none"}, "notes_on_the_results": {"notes": ["At Cu1, a coarser mesh of k-points changes the gradient by 13%.", "By Löwdin's projections, Cu1's d orbitals hold 9.77 electrons, and dxy + dx²−y² − (dxz + dyz)/2 − dz² is +0.04, with z along the axis of Vzz; Cu2's d orbitals hold 9.73 electrons, and dxy + dx²−y² − (dxz + dyz)/2 − dz² is −0.01, with z along the axis of Vzz. These counts move charge from anions to cations, so they compare only between sites with like neighbours, and to about 0.03 electron. A positive imbalance makes Vzz more positive, but uneven p orbitals, which aren't counted, often outweigh it.", "At Zr and Zn, a coarser mesh of k-points may change the gradient by up to a quarter, or by 0.04 × 10²¹ V/m² where it is small."]}, "run_times": {"this_property": ["r²SCAN single point with electric field gradients (12 atoms, 1,350 k-points): 23 s on 16 vCPUs (Intel Xeon).", "r²SCAN single point with electric field gradients (12 atoms, 720 k-points): 45 s on 4 vCPUs (Intel Xeon).", "r²SCAN single point (12 atoms, 720 k-points): 61 s on 4 vCPUs (Intel Xeon).", "Together these used 13 vCPU-minutes."]}}